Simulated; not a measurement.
{"formula": "V2C", "space_group": "Pbcn", "property": "relaxed structure and ground state", "method": {"name": "revPBE", "program": "dft", "in_general": "The crystal is relaxed with density functional theory in a plane-wave PAW code, using revPBE, a GGA functional, with spin. DFT starts from a learned potential's guess (PET-MAD or PET-OMat) where that lies near the starting structure, and from the starting structure too where the guess goes far. A few collinear magnetic orders are tried wherever a moment survives, and the relaxation keeps the starting symmetry unless such an order lowers it. All this is at 0 K, for perfectly ordered crystals, without zero-point energy, spin–orbit coupling, a Hubbard U or long-range dispersion forces."}, "structure": {"cell": {"a": 4.568, "b": 5.756, "c": 5.051}, "sites": [["V", "8d", 0.2462, 0.1179, 0.0766], ["C", "4c", 0, 0.3727, 0.25]], "relaxed_in": "revPBE", "starting_structure": "a measured one from the Crystallography Open Database", "before_relaxation": {"space_group": "Pbcn", "cell": {"a": 4.567, "b": 5.744, "c": 5.026}, "sites": [["V", "8d", 0.247, 0.132, 0.079], ["C", "4c", 0, 0.38, 0.25]]}}, "values": {"volume_Å3_per_atom": 11.07, "density_g_per_cm3": 5.7, "formation_energy_eV_per_atom": -0.474, "band_gap_eV": 0.0, "magnetic_order": "none"}, "measured": ["Measured at an unlisted temperature: a = 4.567 Å, b = 5.744 Å and c = 5.026 Å (Dopovidi Akademii Nauk Ukrains'koi RSR, Seriya A: Fiziko-Matematichni Ta Tekhnichni Nauki 41, 387, 1979; COD 1533881). The relaxed volume is 0.7% larger. In the measured cell, the relaxed fractional coordinates put every atom within 0.09 Å of its measured place."], "notes_on_the_results": {"notes": ["Relaxed V₂C: space group Pbcn, 12 atoms in the primitive cell, 11.07 Å³ per atom, 5.70 g/cm³", "Neighbours: V has 3 C (1 at 2.02, 1 at 2.03 and 1 at 2.04 Å) and 12 V at 2.74 to 2.95 Å. C has 6 V (2 at 2.02, 2 at 2.03 and 2 at 2.04 Å) [CV₆ octahedron].", "Formation energy: −0.474 eV per atom, from bcc V (space group Im-3m) and graphite (space group P6_3/mmc).", "Magnetism: no moments. No lower state came from starting with parallel or opposed spins.", "Band gap (revPBE): none, so it is a metal. The density of states at the Fermi level, averaged over about 0.1 eV, is 0.53 per eV per atom."]}, "run_times": {"this_calculation": ["revPBE single point, 11 runs (12 atoms): from 7 s (72 k-points, spin-polarised) to 20 s (240 k-points, spin-polarised, light settings) on 4 vCPUs (AMD EPYC), summing to 2.2 min.", "revPBE relaxation (12 atoms, 300 k-points, 7 steps): 8 s on 16 vCPUs (Intel Xeon).", "revPBE single point with band energies (12 atoms, 336 k-points, bands at 270 k-points): 7 s on 16 vCPUs (AMD EPYC).", "Together these used 13 vCPU-minutes."]}}